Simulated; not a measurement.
{"material": "amorphous Lu₀.₉Zr₀.₁O₁.₅₅ on GaN", "family": "amorphous insulators on GaN and silicon carbide", "design": {"channel": "GaN", "host": "Lu", "guest": "Zr", "share": 0.1, "nitrogen": 0}, "what": "one periodic stack of partly crystallised Lu₀.₉Zr₀.₁O₁.₅₅ and GaN(0001), with two interfaces", "formula": "Ga120Lu36Zr4H18N120O71", "method": "Quenched from the melt with the learned potential PET-MAD, and partly relaxed in r²SCAN with the channel's inner planes held. The barriers use this stack's line-up, HSE06 edges for the channel, and dielectric-dependent PBE0 edges for the vibrating glass. The channel is two mirrored halves, whose backs are capped with hydrogen and face each other across a gap.", "check_against_measurements": {"summary": "Barriers for holes were compared with 18 photoemission values from three groups, mostly of simple oxides on GaN. A change of insulator within one group's values was 0.63 eV off, against 1.03 eV for predicting no change, but among the metal oxides alone it was hardly better than predicting no change. Barriers for electrons failed the same check (1.6 eV off, no better than no change), and oxynitrides, the interface's own dipole and the other properties are unchecked.", "properties": {"barrier for holes": {"bar": "missed, with an error in a change of 0.63 eV, where 0.5 was allowed and predicting no change gives 1.03", "least_change_taken_as_resolved": "0.65 eV"}}, "failed": {"barrier for electrons": "an error in a change of 1.63 eV, against a bar of 0.50 and 1.60 for predicting no change"}}, "known_limit": "Against 12 measured cases on GaN and SiC, ten of this method's conduction edges were within about 0.8 eV, as often high as low. MgO's was about 3 eV too low, and that of an oxide of Al and Ti 1.5 eV too high. So a change in the barrier for electrons between insulators was no better than predicting none.", "caveats": ["By our own rule, a cell is partly crystallised if its cations' strongest Bragg peak is over half a perfect crystal's. Glassy ones have 0.15 to 0.4 of it, and some lie between.", "The hybrid's gaps of these glasses can miss those of real films by about 2 eV either way. Silica's is 9.9 eV against a measured 8.9 (Afanas'ev and Stesmans, 2000), and MgO's barriers on GaN are 2.3 eV for holes and 0.1 for electrons, against a measured 1.2 and 2.8 (Supardan and colleagues, 2019)."], "quench_ps": 13.8, "partly_crystallised": true, "strongest_bragg_peak_of_the_cations": 0.532, "barriers_ev": {"electrons": 0.949, "holes": 1.686}, "r2scan_gap_at_one_k_point_ev": 2.337, "largest_force_left_ev_angstrom": 0.069, "structure_from_learned_potential": {"lattice_angstrom": [[9.567, 5.524, 0.0], [-9.567, 5.524, 0.0], [0.0, 0.0, 44.87]], "sites_fractional": [["Ga", 0.9986, 0.5002, 0.6254], ["Ga", 0.1668, 0.8327, 0.6246], ["Ga", 0.9972, 0.001, 0.6242], ["Ga", 0.1624, 0.332, 0.6235], ["Ga", 0.3324, 0.6658, 0.6262], ["Ga", 0.33, 0.1615, 0.6234], ["Ga", 0.499, 0.4994, 0.624], ["Ga", 0.6635, 0.8309, 0.6256], ["Ga", 0.5026, 0.9949, 0.625], ["Ga", 0.6549, 0.3231, 0.6248], ["Ga", 0.8328, 0.6645, 0.6257], ["Ga", 0.8314, 0.1708, 0.6261], ["N", 0.1649, 0.6646, 0.611], ["N", 0.3354, 0.9971, 0.6107], ["N", 0.1644, 0.1651, 0.6101], ["N", 0.3317, 0.4998, 0.6109], ["N", 0.4987, 0.8286, 0.6105], ["N", 0.4949, 0.3313, 0.6099], ["N", 0.6675, 0.6666, 0.6113], ["N", 0.8285, 0.0006, 0.6115], ["N", 0.6646, 0.1636, 0.6104], ["N", 0.8277, 0.4947, 0.6121], ["N", 0.9978, 0.832, 0.6111], ["N", 0.9972, 0.3344, 0.6105], ["Ga", 0.1667, 0.6662, 0.5676], ["Ga", 0.334, 0.9994, 0.5673], ["Ga", 0.1665, 0.1665, 0.5669], ["Ga", 0.3333, 0.5005, 0.5674], ["Ga", 0.4998, 0.8326, 0.5673], ["Ga", 0.4996, 0.3332, 0.5669], ["Ga", 0.6672, 0.6671, 0.5675], ["Ga", 0.8323, 0.0002, 0.5678], ["Ga", 0.6666, 0.1661, 0.5673], ["Ga", 0.8326, 0.4992, 0.568], ["Ga", 0.9997, 0.833, 0.5675], ["Ga", 0.9992, 0.3334, 0.5672], ["N", 0.0, 0.5, 0.5532], ["N", 0.1667, 0.8333, 0.5532], ["N", 0.0, 0.0, 0.5532], ["N", 0.1667, 0.3333, 0.5532], ["N", 0.3333, 0.6667, 0.5532], ["N", 0.3333, 0.1667, 0.5532], ["N", 0.5, 0.5, 0.5532], ["N", 0.6667, 0.8333, 0.5532], ["N", 0.5, 0.0, 0.5532], ["N", 0.6667, 0.3333, 0.5532], ["N", 0.8333, 0.6667, 0.5532], ["N", 0.8333, 0.1667, 0.5532], ["Ga", 0.0, 0.5, 0.5095], ["Ga", 0.1667, 0.8333, 0.5095], ["Ga", 0.0, 0.0, 0.5095], ["Ga", 0.1667, 0.3333, 0.5095], ["Ga", 0.3333, 0.6667, 0.5095], ["Ga", 0.3333, 0.1667, 0.5095], ["Ga", 0.5, 0.5, 0.5095], ["Ga", 0.6667, 0.8333, 0.5095], ["Ga", 0.5, 0.0, 0.5095], ["Ga", 0.6667, 0.3333, 0.5095], ["Ga", 0.8333, 0.6667, 0.5095], ["Ga", 0.8333, 0.1667, 0.5095], ["N", 0.1667, 0.6667, 0.4953], ["N", 0.3333, 1.0, 0.4953], ["N", 0.1667, 0.1667, 0.4953], ["N", 0.3333, 0.5, 0.4953], ["N", 0.5, 0.8333, 0.4953], ["N", 0.5, 0.3333, 0.4953], ["N", 0.6667, 0.6667, 0.4953], ["N", 0.8333, 1.0, 0.4953], ["N", 0.6667, 0.1667, 0.4953], ["N", 0.8333, 0.5, 0.4953], ["N", 0.0, 0.8333, 0.4953], ["N", 1.0, 0.3333, 0.4953], ["Ga", 0.1667, 0.6667, 0.4517], ["Ga", 0.3333, 1.0, 0.4517], ["Ga", 0.1667, 0.1667, 0.4517], ["Ga", 0.3333, 0.5, 0.4517], ["Ga", 0.5, 0.8333, 0.4517], ["Ga", 0.5, 0.3333, 0.4517], ["Ga", 0.6667, 0.6667, 0.4517], ["Ga", 0.8333, 1.0, 0.4517], ["Ga", 0.6667, 0.1667, 0.4517], ["Ga", 0.8333, 0.5, 0.4517], ["Ga", 0.0, 0.8333, 0.4517], ["Ga", 1.0, 0.3333, 0.4517], ["N", 0.0, 0.5, 0.4374], ["N", 0.1667, 0.8333, 0.4374], ["N", 0.0, 0.0, 0.4374], ["N", 0.1667, 0.3333, 0.4374], ["N", 0.3333, 0.6667, 0.4374], ["N", 0.3333, 0.1667, 0.4374], ["N", 0.5, 0.5, 0.4374], ["N", 0.6667, 0.8333, 0.4374], ["N", 0.5, 0.0, 0.4374], ["N", 0.6667, 0.3333, 0.4374], ["N", 0.8333, 0.6667, 0.4374], ["N", 0.8333, 0.1667, 0.4374], ["Ga", 0.0, 0.5, 0.3938], ["Ga", 0.1667, 0.8333, 0.3938], ["Ga", 0.0, 0.0, 0.3938], ["Ga", 0.1667, 0.3333, 0.3938], ["Ga", 0.3333, 0.6667, 0.3938], ["Ga", 0.3333, 0.1667, 0.3938], ["Ga", 0.5, 0.5, 0.3938], ["Ga", 0.6667, 0.8333, 0.3938], ["Ga", 0.5, 0.0, 0.3938], ["Ga", 0.6667, 0.3333, 0.3938], ["Ga", 0.8333, 0.6667, 0.3938], ["Ga", 0.8333, 0.1667, 0.3938], ["N", 0.1667, 0.6667, 0.3795], ["N", 0.3333, 1.0, 0.3795], ["N", 0.1667, 0.1667, 0.3795], ["N", 0.3333, 0.5, 0.3795], ["N", 0.5, 0.8333, 0.3795], ["N", 0.5, 0.3333, 0.3795], ["N", 0.6667, 0.6667, 0.3795], ["N", 0.8333, 1.0, 0.3795], ["N", 0.6667, 0.1667, 0.3795], ["N", 0.8333, 0.5, 0.3795], ["N", 0.0, 0.8333, 0.3795], ["N", 1.0, 0.3333, 0.3795], ["H", 0.3333, 1.0, 0.3568], ["H", 0.1667, 0.1667, 0.3568], ["H", 0.3333, 0.5, 0.3568], ["H", 0.5, 0.8333, 0.3568], ["H", 0.6667, 0.6667, 0.3568], ["H", 0.6667, 0.1667, 0.3568], ["H", 0.8333, 0.5, 0.3568], ["H", 0.0, 0.8333, 0.3568], ["H", 1.0, 0.3333, 0.3568], ["Ga", 0.0051, 0.5073, 0.9997], ["Ga", 0.1718, 0.84, 0.9994], ["Ga", 0.0055, 0.0081, 0.9996], ["Ga", 0.1724, 0.3405, 0.0005], ["Ga", 0.3357, 0.6701, 0.0005], ["Ga", 0.338, 0.1684, 0.0005], ["Ga", 0.5046, 0.4994, 0.9998], ["Ga", 0.6722, 0.8371, 0.002], ["Ga", 0.5062, 0.9971, 0.9999], ["Ga", 0.669, 0.3348, 0.0009], ["Ga", 0.8367, 0.6737, 0.0002], ["Ga", 0.8392, 0.1775, 0.9999], ["N", 0.1695, 0.6719, 0.0141], ["N", 0.3394, 0.0021, 0.0142], ["N", 0.172, 0.1723, 0.014], ["N", 0.3382, 0.5041, 0.0145], ["N", 0.5034, 0.8326, 0.0154], ["N", 0.503, 0.334, 0.015], ["N", 0.6702, 0.6688, 0.015], ["N", 0.8389, 0.0085, 0.0139], ["N", 0.6705, 0.1688, 0.0146], ["N", 0.8369, 0.5044, 0.0136], ["N", 0.0046, 0.8406, 0.014], ["N", 0.0058, 0.3415, 0.0144], ["Ga", 0.167, 0.6674, 0.0577], ["Ga", 0.3343, 0.0001, 0.0576], ["Ga", 0.1674, 0.1673, 0.0577], ["Ga", 0.3343, 0.5007, 0.0577], ["Ga", 0.5002, 0.8332, 0.0583], ["Ga", 0.5003, 0.3335, 0.0581], ["Ga", 0.6669, 0.6665, 0.0581], ["Ga", 0.8344, 0.0015, 0.0577], ["Ga", 0.6671, 0.1667, 0.0578], ["Ga", 0.8339, 0.5006, 0.0576], ["Ga", 0.0008, 0.8344, 0.0576], ["Ga", 0.0007, 0.3345, 0.0578], ["N", 0.0, 0.5, 0.0721], ["N", 0.1667, 0.8333, 0.0721], ["N", 0.0, 0.0, 0.0721], ["N", 0.1667, 0.3333, 0.0721], ["N", 0.3333, 0.6667, 0.0721], ["N", 0.3333, 0.1667, 0.0721], ["N", 0.5, 0.5, 0.0721], ["N", 0.6667, 0.8333, 0.0721], ["N", 0.5, 0.0, 0.0721], ["N", 0.6667, 0.3333, 0.0721], ["N", 0.8333, 0.6667, 0.0721], ["N", 0.8333, 0.1667, 0.0721], ["Ga", 0.0, 0.5, 0.1158], ["Ga", 0.1667, 0.8333, 0.1158], ["Ga", 0.0, 0.0, 0.1158], ["Ga", 0.1667, 0.3333, 0.1158], ["Ga", 0.3333, 0.6667, 0.1158], ["Ga", 0.3333, 0.1667, 0.1158], ["Ga", 0.5, 0.5, 0.1158], ["Ga", 0.6667, 0.8333, 0.1158], ["Ga", 0.5, 0.0, 0.1158], ["Ga", 0.6667, 0.3333, 0.1158], ["Ga", 0.8333, 0.6667, 0.1158], ["Ga", 0.8333, 0.1667, 0.1158], ["N", 0.1667, 0.6667, 0.13], ["N", 0.3333, 1.0, 0.13], ["N", 0.1667, 0.1667, 0.13], ["N", 0.3333, 0.5, 0.13], ["N", 0.5, 0.8333, 0.13], ["N", 0.5, 0.3333, 0.13], ["N", 0.6667, 0.6667, 0.13], ["N", 0.8333, 1.0, 0.13], ["N", 0.6667, 0.1667, 0.13], ["N", 0.8333, 0.5, 0.13], ["N", 0.0, 0.8333, 0.13], ["N", 1.0, 0.3333, 0.13], ["Ga", 0.1667, 0.6667, 0.1736], ["Ga", 0.3333, 1.0, 0.1736], ["Ga", 0.1667, 0.1667, 0.1736], ["Ga", 0.3333, 0.5, 0.1736], ["Ga", 0.5, 0.8333, 0.1736], ["Ga", 0.5, 0.3333, 0.1736], ["Ga", 0.6667, 0.6667, 0.1736], ["Ga", 0.8333, 1.0, 0.1736], ["Ga", 0.6667, 0.1667, 0.1736], ["Ga", 0.8333, 0.5, 0.1736], ["Ga", 0.0, 0.8333, 0.1736], ["Ga", 1.0, 0.3333, 0.1736], ["N", 0.0, 0.5, 0.1879], ["N", 0.1667, 0.8333, 0.1879], ["N", 0.0, 0.0, 0.1879], ["N", 0.1667, 0.3333, 0.1879], ["N", 0.3333, 0.6667, 0.1879], ["N", 0.3333, 0.1667, 0.1879], ["N", 0.5, 0.5, 0.1879], ["N", 0.6667, 0.8333, 0.1879], ["N", 0.5, 0.0, 0.1879], ["N", 0.6667, 0.3333, 0.1879], ["N", 0.8333, 0.6667, 0.1879], ["N", 0.8333, 0.1667, 0.1879], ["Ga", 0.0, 0.5, 0.2315], ["Ga", 0.1667, 0.8333, 0.2315], ["Ga", 0.0, 0.0, 0.2315], ["Ga", 0.1667, 0.3333, 0.2315], ["Ga", 0.3333, 0.6667, 0.2315], ["Ga", 0.3333, 0.1667, 0.2315], ["Ga", 0.5, 0.5, 0.2315], ["Ga", 0.6667, 0.8333, 0.2315], ["Ga", 0.5, 0.0, 0.2315], ["Ga", 0.6667, 0.3333, 0.2315], ["Ga", 0.8333, 0.6667, 0.2315], ["Ga", 0.8333, 0.1667, 0.2315], ["N", 0.1667, 0.6667, 0.2458], ["N", 0.3333, 1.0, 0.2458], ["N", 0.1667, 0.1667, 0.2458], ["N", 0.3333, 0.5, 0.2458], ["N", 0.5, 0.8333, 0.2458], ["N", 0.5, 0.3333, 0.2458], ["N", 0.6667, 0.6667, 0.2458], ["N", 0.8333, 1.0, 0.2458], ["N", 0.6667, 0.1667, 0.2458], ["N", 0.8333, 0.5, 0.2458], ["N", 0.0, 0.8333, 0.2458], ["N", 1.0, 0.3333, 0.2458], ["H", 0.3333, 1.0, 0.2685], ["H", 0.1667, 0.1667, 0.2685], ["H", 0.3333, 0.5, 0.2685], ["H", 0.5, 0.8333, 0.2685], ["H", 0.6667, 0.6667, 0.2685], ["H", 0.6667, 0.1667, 0.2685], ["H", 0.8333, 0.5, 0.2685], ["H", 0.0, 0.8333, 0.2685], ["H", 1.0, 0.3333, 0.2685], ["O", 0.3362, 0.895, 0.8949], ["O", 0.5739, 0.1986, 0.8955], ["Zr", 0.2563, 0.0006, 0.8681], ["O", 0.5507, 0.5423, 0.8471], ["Lu", 0.5094, 0.667, 0.942], ["O", 0.6679, 0.3278, 0.9595], ["Lu", 0.3171, 0.4894, 0.7509], ["Lu", 0.7517, 0.1803, 0.7416], ["Zr", 0.746, 0.2052, 0.8745], ["O", 0.5806, 0.206, 0.7259], ["O", 0.9468, 0.1732, 0.7234], ["Lu", 0.0154, 0.8596, 0.6909], ["O", 0.996, 0.5048, 0.6677], ["O", 0.1523, 0.0168, 0.722], ["O", 0.9028, 0.1879, 0.8442], ["Lu", 0.0753, 0.3554, 0.8157], ["Lu", 0.1933, 0.692, 0.8175], ["O", 0.5274, 0.702, 0.8945], ["O", 0.5207, 0.9859, 0.6659], ["Lu", 0.5955, 0.2044, 0.8113], ["O", 0.5978, 0.0433, 0.8425], ["Lu", 0.4367, 0.605, 0.8143], ["O", 0.8523, 0.6667, 0.8407], ["O", 0.0749, 0.7292, 0.7837], ["O", 0.2515, 0.5642, 0.7903], ["O", 0.4031, 0.1749, 0.8454], ["Lu", 0.8168, 0.5055, 0.9356], ["O", 0.9814, 0.9984, 0.6647], ["O", 0.1587, 0.3301, 0.6645], ["O", 0.1692, 0.8428, 0.9583], ["Lu", 0.5383, 0.3574, 0.8758], ["O", 0.713, 0.3546, 0.8465], ["O", 0.1869, 0.5219, 0.9065], ["O", 0.2555, 0.3879, 0.8371], ["Lu", 0.331, 0.5059, 0.8781], ["O", 0.8624, 0.8831, 0.9037], ["O", 0.6807, 0.838, 0.9608], ["O", 0.707, 0.521, 0.7233], ["O", 0.1408, 0.0105, 0.7829], ["Lu", 0.5334, 0.3459, 0.751], ["O", 0.343, 0.8785, 0.718], ["O", 0.5923, 0.7981, 0.7937], ["O", 0.1539, 0.0298, 0.9012], ["O", 0.8292, 0.6532, 0.6679], ["O", 0.8181, 0.8911, 0.8423], ["Lu", 0.2016, 0.8977, 0.7508], ["Lu", 0.8199, 0.0152, 0.9362], ["O", 0.5275, 0.674, 0.729], ["Lu", 0.745, 0.0022, 0.8143], ["O", 0.1574, 0.2809, 0.7794], ["Lu", 0.4909, 0.8227, 0.6981], ["Lu", 0.4468, 0.0924, 0.6904], ["O", 0.3421, 0.1633, 0.9591], ["O", 0.8656, 0.9866, 0.777], ["O", 0.8652, 0.204, 0.9585], ["Lu", 0.6567, 0.6475, 0.6935], ["Lu", 0.8255, 0.0113, 0.6897], ["O", 0.3359, 0.6824, 0.6668], ["Lu", 0.3245, 0.3242, 0.6836], ["Lu", 0.1732, 0.6789, 0.6935], ["O", 0.0382, 0.511, 0.8354], ["Lu", 0.0231, 0.3513, 0.6949], ["O", 0.3393, 0.6779, 0.9592], ["Lu", 0.9898, 0.8567, 0.8135], ["Lu", 0.2743, 0.2039, 0.8092], ["O", 0.8484, 0.6816, 0.9591], ["Lu", 0.5071, 0.1448, 0.9401], ["Lu", 0.9177, 0.5516, 0.8679], ["O", 0.369, 0.7041, 0.8465], ["O", 0.5238, 0.9911, 0.9597], ["Zr", 0.0285, 0.3633, 0.9322], ["O", 0.3539, 0.3374, 0.7289], ["O", 0.7312, 0.1563, 0.7872], ["O", 0.8451, 0.1903, 0.6672], ["O", 0.8035, 0.7067, 0.7782], ["O", 0.0124, 0.6814, 0.9067], ["O", 0.5087, 0.4996, 0.9596], ["Lu", 0.9719, 0.0571, 0.8717], ["O", 0.363, 0.3506, 0.8987], ["O", 0.6568, 0.8217, 0.668], ["Lu", 0.0565, 0.1009, 0.7517], ["O", 0.8314, 0.8391, 0.7178], ["O", 0.7095, 0.0306, 0.896], ["O", 0.7145, 0.4087, 0.7824], ["O", 0.0103, 0.5153, 0.957], ["Lu", 0.7891, 0.4462, 0.6886], ["Lu", 0.6858, 0.5447, 0.8101], ["O", 0.4988, 0.4958, 0.6654], ["O", 0.8779, 0.3735, 0.9005], ["O", 0.7243, 0.5327, 0.8951], ["O", 0.1613, 0.8307, 0.6653], ["O", 0.0412, 0.7226, 0.7233], ["O", 0.4871, 0.4833, 0.7838], ["O", 0.6702, 0.9631, 0.727], ["O", 0.3253, 0.1545, 0.6647], ["O", 0.6233, 0.2923, 0.6652], ["O", 0.1963, 0.5172, 0.7186], ["Lu", 0.208, 0.7161, 0.9293], ["O", 0.1552, 0.8365, 0.8418], ["Lu", 0.5005, 0.8756, 0.876], ["Lu", 0.7267, 0.7153, 0.8744], ["Lu", 0.0062, 0.8507, 0.9331], ["O", 0.0179, 0.1975, 0.9089], ["O", 0.1179, 0.0548, 0.8413], ["O", 0.1694, 0.3468, 0.9589], ["Zr", 0.7076, 0.8122, 0.7562], ["Lu", 0.2154, 0.2114, 0.9324], ["Lu", 0.8909, 0.5787, 0.7549], ["O", 0.8834, 0.3996, 0.726], ["O", 0.0108, 0.0236, 0.9578], ["O", 0.4299, 0.1844, 0.7839]]}, "structure_after_r2scan": {"lattice_angstrom": [[9.567, 5.524, 0.0], [-9.567, 5.524, 0.0], [0.0, 0.0, 44.87]], "sites_fractional": [["Ga", 0.9974, 0.4984, 0.6253], ["Ga", 0.1659, 0.8316, 0.6247], ["Ga", 0.9959, 0.9995, 0.6242], ["Ga", 0.1614, 0.3308, 0.6234], ["Ga", 0.3314, 0.6647, 0.6263], ["Ga", 0.3289, 0.1603, 0.6234], ["Ga", 0.4976, 0.4975, 0.624], ["Ga", 0.6619, 0.829, 0.6256], ["Ga", 0.5022, 0.9934, 0.6253], ["Ga", 0.653, 0.3207, 0.6248], ["Ga", 0.8314, 0.6627, 0.6257], ["Ga", 0.8306, 0.1693, 0.626], ["N", 0.1639, 0.6634, 0.6111], ["N", 0.335, 0.9962, 0.6109], ["N", 0.1633, 0.1639, 0.6102], ["N", 0.3308, 0.4987, 0.611], ["N", 0.4976, 0.8273, 0.6105], ["N", 0.4938, 0.3299, 0.6099], ["N", 0.6662, 0.6649, 0.6114], ["N", 0.8272, 0.9989, 0.6115], ["N", 0.6635, 0.1619, 0.6104], ["N", 0.8264, 0.4928, 0.6121], ["N", 0.9968, 0.8306, 0.6111], ["N", 0.9966, 0.3332, 0.6105], ["Ga", 0.1666, 0.6661, 0.5677], ["Ga", 0.3341, 0.9993, 0.5674], ["Ga", 0.1663, 0.1664, 0.567], ["Ga", 0.3332, 0.5005, 0.5675], ["Ga", 0.4997, 0.8326, 0.5675], ["Ga", 0.4996, 0.3332, 0.5669], ["Ga", 0.6671, 0.667, 0.5676], ["Ga", 0.832, 0.0001, 0.5678], ["Ga", 0.6665, 0.1659, 0.5674], ["Ga", 0.8324, 0.499, 0.568], ["Ga", 0.9995, 0.8329, 0.5676], ["Ga", 0.9992, 0.3333, 0.5673], ["N", 0.0, 0.5, 0.5532], ["N", 0.1667, 0.8333, 0.5532], ["N", 0.0, 0.0, 0.5532], ["N", 0.1667, 0.3333, 0.5532], ["N", 0.3333, 0.6667, 0.5532], ["N", 0.3333, 0.1667, 0.5532], ["N", 0.5, 0.5, 0.5532], ["N", 0.6667, 0.8333, 0.5532], ["N", 0.5, 0.0, 0.5532], ["N", 0.6667, 0.3333, 0.5532], ["N", 0.8333, 0.6667, 0.5532], ["N", 0.8333, 0.1667, 0.5532], ["Ga", 0.0, 0.5, 0.5095], ["Ga", 0.1667, 0.8333, 0.5095], ["Ga", 0.0, 0.0, 0.5095], ["Ga", 0.1667, 0.3333, 0.5095], ["Ga", 0.3333, 0.6667, 0.5095], ["Ga", 0.3333, 0.1667, 0.5095], ["Ga", 0.5, 0.5, 0.5095], ["Ga", 0.6667, 0.8333, 0.5095], ["Ga", 0.5, 0.0, 0.5095], ["Ga", 0.6667, 0.3333, 0.5095], ["Ga", 0.8333, 0.6667, 0.5095], ["Ga", 0.8333, 0.1667, 0.5095], ["N", 0.1667, 0.6667, 0.4953], ["N", 0.3333, 1.0, 0.4953], ["N", 0.1667, 0.1667, 0.4953], ["N", 0.3333, 0.5, 0.4953], ["N", 0.5, 0.8333, 0.4953], ["N", 0.5, 0.3333, 0.4953], ["N", 0.6667, 0.6667, 0.4953], ["N", 0.8333, 1.0, 0.4953], ["N", 0.6667, 0.1667, 0.4953], ["N", 0.8333, 0.5, 0.4953], ["N", 0.0, 0.8333, 0.4953], ["N", 1.0, 0.3333, 0.4953], ["Ga", 0.1667, 0.6667, 0.4517], ["Ga", 0.3333, 1.0, 0.4517], ["Ga", 0.1667, 0.1667, 0.4517], ["Ga", 0.3333, 0.5, 0.4517], ["Ga", 0.5, 0.8333, 0.4517], ["Ga", 0.5, 0.3333, 0.4517], ["Ga", 0.6667, 0.6667, 0.4517], ["Ga", 0.8333, 1.0, 0.4517], ["Ga", 0.6667, 0.1667, 0.4517], ["Ga", 0.8333, 0.5, 0.4517], ["Ga", 0.0, 0.8333, 0.4517], ["Ga", 1.0, 0.3333, 0.4517], ["N", 0.0, 0.5, 0.4374], ["N", 0.1667, 0.8333, 0.4374], ["N", 0.0, 0.0, 0.4374], ["N", 0.1667, 0.3333, 0.4374], ["N", 0.3333, 0.6667, 0.4374], ["N", 0.3333, 0.1667, 0.4374], ["N", 0.5, 0.5, 0.4374], ["N", 0.6667, 0.8333, 0.4374], ["N", 0.5, 0.0, 0.4374], ["N", 0.6667, 0.3333, 0.4374], ["N", 0.8333, 0.6667, 0.4374], ["N", 0.8333, 0.1667, 0.4374], ["Ga", 0.0, 0.5, 0.3938], ["Ga", 0.1667, 0.8333, 0.3938], ["Ga", 0.0, 0.0, 0.3938], ["Ga", 0.1667, 0.3333, 0.3938], ["Ga", 0.3333, 0.6667, 0.3938], ["Ga", 0.3333, 0.1667, 0.3938], ["Ga", 0.5, 0.5, 0.3938], ["Ga", 0.6667, 0.8333, 0.3938], ["Ga", 0.5, 0.0, 0.3938], ["Ga", 0.6667, 0.3333, 0.3938], ["Ga", 0.8333, 0.6667, 0.3938], ["Ga", 0.8333, 0.1667, 0.3938], ["N", 0.1667, 0.6667, 0.3795], ["N", 0.3333, 1.0, 0.3795], ["N", 0.1667, 0.1667, 0.3795], ["N", 0.3333, 0.5, 0.3795], ["N", 0.5, 0.8333, 0.3795], ["N", 0.5, 0.3333, 0.3795], ["N", 0.6667, 0.6667, 0.3795], ["N", 0.8333, 1.0, 0.3795], ["N", 0.6667, 0.1667, 0.3795], ["N", 0.8333, 0.5, 0.3795], ["N", 0.0, 0.8333, 0.3795], ["N", 1.0, 0.3333, 0.3795], ["H", 0.3333, 1.0, 0.3568], ["H", 0.1667, 0.1667, 0.3568], ["H", 0.3333, 0.5, 0.3568], ["H", 0.5, 0.8333, 0.3568], ["H", 0.6667, 0.6667, 0.3568], ["H", 0.6667, 0.1667, 0.3568], ["H", 0.8333, 0.5, 0.3568], ["H", 0.0, 0.8333, 0.3568], ["H", 1.0, 0.3333, 0.3568], ["Ga", 0.0038, 0.5058, 0.9997], ["Ga", 0.1707, 0.8386, 0.9994], ["Ga", 0.0041, 0.0067, 0.9996], ["Ga", 0.1711, 0.3394, 0.0006], ["Ga", 0.3347, 0.6697, 0.0007], ["Ga", 0.3367, 0.1674, 0.0007], ["Ga", 0.5023, 0.498, 0.0002], ["Ga", 0.6704, 0.8354, 0.0021], ["Ga", 0.5061, 0.9972, 0.0002], ["Ga", 0.6674, 0.3336, 0.0009], ["Ga", 0.8355, 0.6721, 0.0001], ["Ga", 0.8378, 0.1761, 0.9999], ["N", 0.1683, 0.6708, 0.0141], ["N", 0.3384, 0.0012, 0.0142], ["N", 0.1708, 0.1713, 0.014], ["N", 0.3365, 0.5035, 0.0146], ["N", 0.5025, 0.8322, 0.0155], ["N", 0.5018, 0.333, 0.0151], ["N", 0.6692, 0.6676, 0.015], ["N", 0.8374, 0.007, 0.0138], ["N", 0.6702, 0.1688, 0.0148], ["N", 0.8357, 0.5031, 0.0136], ["N", 0.0035, 0.8394, 0.0139], ["N", 0.0046, 0.3404, 0.0144], ["Ga", 0.1668, 0.6673, 0.0577], ["Ga", 0.3341, 1.0, 0.0576], ["Ga", 0.1673, 0.1673, 0.0577], ["Ga", 0.334, 0.5006, 0.0578], ["Ga", 0.5001, 0.8332, 0.0583], ["Ga", 0.5002, 0.3334, 0.0581], ["Ga", 0.6669, 0.6664, 0.058], ["Ga", 0.8342, 0.0014, 0.0576], ["Ga", 0.667, 0.1667, 0.0579], ["Ga", 0.8338, 0.5005, 0.0575], ["Ga", 0.0006, 0.8343, 0.0575], ["Ga", 0.0006, 0.3344, 0.0578], ["N", 0.0, 0.5, 0.0721], ["N", 0.1667, 0.8333, 0.0721], ["N", 0.0, 0.0, 0.0721], ["N", 0.1667, 0.3333, 0.0721], ["N", 0.3333, 0.6667, 0.0721], ["N", 0.3333, 0.1667, 0.0721], ["N", 0.5, 0.5, 0.0721], ["N", 0.6667, 0.8333, 0.0721], ["N", 0.5, 0.0, 0.0721], ["N", 0.6667, 0.3333, 0.0721], ["N", 0.8333, 0.6667, 0.0721], ["N", 0.8333, 0.1667, 0.0721], ["Ga", 0.0, 0.5, 0.1158], ["Ga", 0.1667, 0.8333, 0.1158], ["Ga", 0.0, 0.0, 0.1158], ["Ga", 0.1667, 0.3333, 0.1158], ["Ga", 0.3333, 0.6667, 0.1158], ["Ga", 0.3333, 0.1667, 0.1158], ["Ga", 0.5, 0.5, 0.1158], ["Ga", 0.6667, 0.8333, 0.1158], ["Ga", 0.5, 0.0, 0.1158], ["Ga", 0.6667, 0.3333, 0.1158], ["Ga", 0.8333, 0.6667, 0.1158], ["Ga", 0.8333, 0.1667, 0.1158], ["N", 0.1667, 0.6667, 0.13], ["N", 0.3333, 1.0, 0.13], ["N", 0.1667, 0.1667, 0.13], ["N", 0.3333, 0.5, 0.13], ["N", 0.5, 0.8333, 0.13], ["N", 0.5, 0.3333, 0.13], ["N", 0.6667, 0.6667, 0.13], ["N", 0.8333, 1.0, 0.13], ["N", 0.6667, 0.1667, 0.13], ["N", 0.8333, 0.5, 0.13], ["N", 0.0, 0.8333, 0.13], ["N", 1.0, 0.3333, 0.13], ["Ga", 0.1667, 0.6667, 0.1736], ["Ga", 0.3333, 1.0, 0.1736], ["Ga", 0.1667, 0.1667, 0.1736], ["Ga", 0.3333, 0.5, 0.1736], ["Ga", 0.5, 0.8333, 0.1736], ["Ga", 0.5, 0.3333, 0.1736], ["Ga", 0.6667, 0.6667, 0.1736], ["Ga", 0.8333, 1.0, 0.1736], ["Ga", 0.6667, 0.1667, 0.1736], ["Ga", 0.8333, 0.5, 0.1736], ["Ga", 0.0, 0.8333, 0.1736], ["Ga", 1.0, 0.3333, 0.1736], ["N", 0.0, 0.5, 0.1879], ["N", 0.1667, 0.8333, 0.1879], ["N", 0.0, 0.0, 0.1879], ["N", 0.1667, 0.3333, 0.1879], ["N", 0.3333, 0.6667, 0.1879], ["N", 0.3333, 0.1667, 0.1879], ["N", 0.5, 0.5, 0.1879], ["N", 0.6667, 0.8333, 0.1879], ["N", 0.5, 0.0, 0.1879], ["N", 0.6667, 0.3333, 0.1879], ["N", 0.8333, 0.6667, 0.1879], ["N", 0.8333, 0.1667, 0.1879], ["Ga", 0.0, 0.5, 0.2315], ["Ga", 0.1667, 0.8333, 0.2315], ["Ga", 0.0, 0.0, 0.2315], ["Ga", 0.1667, 0.3333, 0.2315], ["Ga", 0.3333, 0.6667, 0.2315], ["Ga", 0.3333, 0.1667, 0.2315], ["Ga", 0.5, 0.5, 0.2315], ["Ga", 0.6667, 0.8333, 0.2315], ["Ga", 0.5, 0.0, 0.2315], ["Ga", 0.6667, 0.3333, 0.2315], ["Ga", 0.8333, 0.6667, 0.2315], ["Ga", 0.8333, 0.1667, 0.2315], ["N", 0.1667, 0.6667, 0.2458], ["N", 0.3333, 1.0, 0.2458], ["N", 0.1667, 0.1667, 0.2458], ["N", 0.3333, 0.5, 0.2458], ["N", 0.5, 0.8333, 0.2458], ["N", 0.5, 0.3333, 0.2458], ["N", 0.6667, 0.6667, 0.2458], ["N", 0.8333, 1.0, 0.2458], ["N", 0.6667, 0.1667, 0.2458], ["N", 0.8333, 0.5, 0.2458], ["N", 0.0, 0.8333, 0.2458], ["N", 1.0, 0.3333, 0.2458], ["H", 0.3333, 1.0, 0.2685], ["H", 0.1667, 0.1667, 0.2685], ["H", 0.3333, 0.5, 0.2685], ["H", 0.5, 0.8333, 0.2685], ["H", 0.6667, 0.6667, 0.2685], ["H", 0.6667, 0.1667, 0.2685], ["H", 0.8333, 0.5, 0.2685], ["H", 0.0, 0.8333, 0.2685], ["H", 1.0, 0.3333, 0.2685], ["O", 0.3352, 0.8938, 0.8952], ["O", 0.574, 0.1988, 0.8954], ["Zr", 0.2541, 0.9973, 0.8679], ["O", 0.5468, 0.5386, 0.8471], ["Lu", 0.5049, 0.6627, 0.9418], ["O", 0.6642, 0.3256, 0.9595], ["Lu", 0.3139, 0.4848, 0.7507], ["Lu", 0.7457, 0.1748, 0.7414], ["Zr", 0.7442, 0.2032, 0.8744], ["O", 0.5735, 0.1983, 0.726], ["O", 0.9429, 0.1683, 0.7234], ["Lu", 0.0117, 0.8554, 0.6908], ["O", 0.9934, 0.5013, 0.6676], ["O", 0.1511, 0.0116, 0.7217], ["O", 0.9009, 0.1836, 0.8442], ["Lu", 0.0727, 0.3503, 0.816], ["Lu", 0.1906, 0.687, 0.8174], ["O", 0.5251, 0.7001, 0.8943], ["O", 0.5181, 0.9824, 0.6663], ["Lu", 0.5945, 0.2013, 0.8111], ["O", 0.5964, 0.0393, 0.8422], ["Lu", 0.4367, 0.6035, 0.814], ["O", 0.8496, 0.6637, 0.8407], ["O", 0.07, 0.7232, 0.7837], ["O", 0.251, 0.5614, 0.7901], ["O", 0.4014, 0.1721, 0.8454], ["Lu", 0.8138, 0.501, 0.9353], ["O", 0.9783, 0.9943, 0.6647], ["O", 0.1558, 0.328, 0.6645], ["O", 0.1665, 0.8383, 0.9583], ["Lu", 0.5355, 0.3553, 0.8757], ["O", 0.7108, 0.3529, 0.8463], ["O", 0.1873, 0.5195, 0.9071], ["O", 0.2513, 0.3824, 0.8373], ["Lu", 0.3283, 0.5041, 0.8779], ["O", 0.8589, 0.8798, 0.9037], ["O", 0.6766, 0.8332, 0.9609], ["O", 0.7026, 0.5158, 0.7233], ["O", 0.1403, 0.007, 0.7828], ["Lu", 0.5293, 0.3408, 0.7508], ["O", 0.3396, 0.8722, 0.7181], ["O", 0.5922, 0.7959, 0.7936], ["O", 0.1533, 0.0278, 0.9011], ["O", 0.8268, 0.6497, 0.6678], ["O", 0.8168, 0.8882, 0.8425], ["Lu", 0.1973, 0.8909, 0.7507], ["Lu", 0.8147, 0.0109, 0.9361], ["O", 0.5243, 0.6682, 0.7291], ["Lu", 0.7448, 0.9988, 0.8141], ["O", 0.1553, 0.278, 0.7794], ["Lu", 0.4884, 0.818, 0.6986], ["Lu", 0.4399, 0.0859, 0.6903], ["O", 0.3382, 0.1606, 0.9593], ["O", 0.8662, 0.9818, 0.7771], ["O", 0.8638, 0.2009, 0.9586], ["Lu", 0.6539, 0.6434, 0.6936], ["Lu", 0.8219, 0.0076, 0.6894], ["O", 0.334, 0.6797, 0.6669], ["Lu", 0.3206, 0.3213, 0.6837], ["Lu", 0.1698, 0.6745, 0.6934], ["O", 0.0369, 0.5068, 0.8357], ["Lu", 0.0191, 0.3466, 0.6952], ["O", 0.3378, 0.6779, 0.9594], ["Lu", 0.9867, 0.8526, 0.8133], ["Lu", 0.2727, 0.2007, 0.8091], ["O", 0.8472, 0.6776, 0.9591], ["Lu", 0.503, 0.1423, 0.9397], ["Lu", 0.9163, 0.5495, 0.8678], ["O", 0.3669, 0.7011, 0.8464], ["O", 0.5281, 0.9955, 0.96], ["Zr", 0.0252, 0.3595, 0.9322], ["O", 0.3472, 0.3294, 0.7293], ["O", 0.7292, 0.152, 0.7869], ["O", 0.8432, 0.1872, 0.667], ["O", 0.7998, 0.7013, 0.7782], ["O", 0.0109, 0.6786, 0.9067], ["O", 0.4999, 0.4947, 0.96], ["Lu", 0.971, 0.0539, 0.8717], ["O", 0.3627, 0.3511, 0.899], ["O", 0.6537, 0.8177, 0.6679], ["Lu", 0.0566, 0.0988, 0.7514], ["O", 0.829, 0.8351, 0.7177], ["O", 0.7055, 0.0291, 0.8962], ["O", 0.7116, 0.403, 0.7822], ["O", 0.0071, 0.5111, 0.957], ["Lu", 0.7859, 0.4421, 0.6884], ["Lu", 0.6838, 0.5389, 0.8102], ["O", 0.4963, 0.4921, 0.6655], ["O", 0.8759, 0.3712, 0.9003], ["O", 0.7217, 0.5309, 0.895], ["O", 0.1604, 0.8291, 0.6653], ["O", 0.0372, 0.7173, 0.7231], ["O", 0.483, 0.4758, 0.7841], ["O", 0.6675, 0.958, 0.7274], ["O", 0.3225, 0.1528, 0.6645], ["O", 0.62, 0.2884, 0.6652], ["O", 0.1937, 0.5127, 0.7184], ["Lu", 0.2058, 0.713, 0.9289], ["O", 0.1521, 0.8314, 0.8419], ["Lu", 0.4987, 0.8739, 0.876], ["Lu", 0.7225, 0.7123, 0.8744], ["Lu", 0.0038, 0.8478, 0.9329], ["O", 0.0154, 0.194, 0.909], ["O", 0.1168, 0.0507, 0.8411], ["O", 0.1657, 0.3429, 0.9591], ["Zr", 0.7075, 0.8095, 0.7561], ["Lu", 0.2138, 0.2103, 0.9322], ["Lu", 0.8864, 0.5735, 0.7547], ["O", 0.8792, 0.3947, 0.726], ["O", 0.0075, 0.0198, 0.9579], ["O", 0.4282, 0.1795, 0.784]]}, "definitions": "The barrier for holes is the channel's valence edge less the insulator's, and that for electrons is the insulator's conduction edge less the channel's. By our own rule, the glass's valence edge passes over one filled level for every 20 anions, which in oxides usually puts it 0.2 to 0.7 eV under the highest, and with nitrogen can put it further. Its conduction edge passes over up to as many empty levels that are spread over fewer than ten atoms.", "run_times": ["r²SCAN and HSE06 on the channel's crystal (4 atoms): 11 s on 16 vCPUs (Intel Xeon).", "melt, quench and vibrations of the glass with PET-MAD, 6 runs (102 atoms): 1,187 to 1,775 s each on 4 vCPUs (AMD EPYC, Intel Xeon).", "r²SCAN relaxation of the glass in the DFT code, 6 runs (102 atoms): 189 to 896 s each on 16 vCPUs (AMD EPYC).", "levels of the glass in the DFT code, once with HSE06 and twice with dielectric-dependent PBE0, 6 runs (102 atoms): 499 to 1,055 s each on 16 vCPUs (AMD EPYC, Intel Xeon).", "melt and quench of the insulator on the channel with PET-MAD, 10 runs (279 atoms): 718 to 1,921 s each on 16 vCPUs (AMD EPYC, Intel Xeon).", "r²SCAN relaxation of the stack in the DFT code, 10 runs (369 atoms): 436 to 735 s each on 16 vCPUs (AMD EPYC, Intel Xeon)."]}